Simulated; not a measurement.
{"formula": "NaPO3", "space_group": "P-1", "property": "point defect", "of": {"defect": "interstitial Li"}, "method": {"name": "r²SCAN supercell at one k-point, searched from several starting structures in PBEsol, corrected for its size, and set against HSE06's band edges", "program": "VASP 6.6.1, with our DFT code for the band edges and the permittivity, and pydefect 0.10.1 for the correction"}, "notes": ["Charges from +1 to −1 were calculated, in a supercell of 90 atoms whose images lie 10.0 Å apart. There, at one mean-value k-point, away from Γ, VASP relaxed six defect structures with PBEsol, and then, with r²SCAN, the best at each charge that the defect held. A relaxation stops, often at its first step in the second functional, once it is predicted to gain under 4 meV more in the first or 8 meV in the second, and that gain is counted. One that runs out of steps may have up to 50 meV left. The size correction (after Kumagai and Oba) uses a static permittivity of 4.6 to 5.8 by axis.", "Only its likeliest places were calculated, so a lower one may have been missed. Only the nearest neighbours are listed, so longer bonds may be left out. HSE06 often makes so wide a gap too narrow, by a few tenths of an eV or, in the widest, by over 2 eV, so levels may lie further from one edge or both than is given, and one just inside the true gap may be missed. The edges' error also passes into the formation energies of charged states, and of those with a shallow or localised carrier.", "The remaining notes are on the crystal's structure and ground state.", "The gap in r²SCAN is typically 20 to 30% too narrow, by our tests."], "caution": "Some of these results are doubtful; see the notes after them.", "values": {"host_band_gap_eV": 7.2, "stable_charges": [1, 0], "further_charges_may_be_stable": true, "transition_levels": [{"charges": "+1/0", "above_valence_band_eV": null, "below_conduction_band_eV": null}], "formation_energy_with_fermi_level_at_valence_band_top_eV": {"+1": -2.94, "0": null}, "formation_energy_with_fermi_level_in_mid_gap_eV": 0.66, "growth_for_these_energies": {"favours_the_defect": "most", "chemical_potentials_from_elements_at_0_K_eV": {"Li": -2.49}, "in_equilibrium_with": ["elemental P", "solid Li₃PO₄ from the Materials Project", "solid Na₃LiP₂O₇ from the Materials Project"]}, "unpaired_electrons": {"+1": 0, "0": 1}}, "structure": {"cell": {"a": 7.017, "b": 7.066, "c": 7.832, "alpha": 93.61, "beta": 103.12, "gamma": 90.01}, "sites": [["Na", "2i", 0.0551, 0.2516, 0.2799], ["Na", "2i", 0.256, 0.4769, 0.0148], ["Na", "2i", 0.4215, 0.7434, 0.7017], ["P", "2i", 0.0405, 0.7369, 0.3187], ["P", "2i", 0.2806, 0.9461, 0.1162], ["P", "2i", 0.3792, 0.2644, 0.6784], ["O", "2i", 0.0431, 0.5623, 0.2016], ["O", "2i", 0.1271, 0.7334, 0.5099], ["O", "2i", 0.132, 0.9133, 0.2424], ["O", "2i", 0.1772, 0.1839, 0.7105], ["O", "2i", 0.2424, 0.8062, 0.962], ["O", "2i", 0.2755, 0.1541, 0.0956], ["O", "2i", 0.3658, 0.2694, 0.4873], ["O", "2i", 0.4415, 0.4381, 0.7968], ["O", "2i", 0.4893, 0.9124, 0.247]], "relaxed_in": "r²SCAN", "starting_structure": "a calculated one from the Materials Project"}, "ground_state": {"method": "r²SCAN", "program": "our DFT code", "energy_above_hull_meV_per_atom": 0, "magnetic_order": "none"}, "notes_on_the_results": {"notes": ["Aligned by the mean electrostatic potential, HSE06's valence-band top lies 0.85 eV below r²SCAN's, and its conduction-band bottom 0.33 eV above r²SCAN's, whose gap is 6.02 eV with the supercell's settings. Unless it is said below, a deep level stays put while those edges move, so its depth changes by that edge's shift.", "It isn't known whether the defect can turn negative.", "At a charge of +1, it has 3 O at 1.88 to 2.16 Å. At a charge of 0 the defect has the localised electron. 32% of its orbital is on one P, with 56% in all on three O nearby. The P's 4 bonds to O, of 1.50 to 1.60 Å, lengthen by between 0.03 and 0.38 Å. At one O, the angle between its two bonds closes from 139° to 120°.", "From its element at 0 K, whatever else that would form, it costs 2.49 eV less.", "The following capture's numbers are only for information, and aren't settled, since the energy of one of its two charges isn't. At a charge of 0 the defect can capture a hole from the valence-band top, which frees 4.89 eV. The atoms then move, by 4.8 amu^½ Å in mass-weighted distance, and give 3.62 eV to phonons, so the emission peaks at 1.28 eV. Of that relaxation, 0.44 eV is the correction for the cell's size, mostly for the ions' polarisation beyond it. The motion and its forces are only those within the cell. By the forces that set off that motion, the phonons' mean energy is 56 meV, and so the Huang–Rhys factor is 64. That makes the band 1.06 eV wide at half its height in the cold, and 1.19 eV at 300 K. The two states' parabolas cross 0.11 eV up, which is the classical barrier to capture without light. Any error in HSE06's gap passes into these energies.", "At a charge of 0 the electron is loosely trapped. In our tests such ones came out up to 1.1 eV deeper than in HSE06, so that charge's energy and levels aren't settled.", "These numbers aren't settled, and are only for information. With the Fermi level at the valence-band top, the formation energy came out at 1.95 eV at a charge of 0. A localised carrier's energy is from an orbital of the distorted cell without it, and moves with its band edge from r²SCAN to HSE06. Counted from the valence-band top, the runs put the level (+1/0) at 4.89 eV.", "O₂ is taken as no richer than at 1000 K and 1 bar, and all else is at 0 K. With the Fermi level less than 2.94 eV above the valence-band top its energy is below zero, so it would form until it had pushed the Fermi level back."], "on_the_method": {"known_error": "This sort of defect wasn't checked systematically, but donors' levels deeper than 0.1 eV were 0.4 eV from measured ones on average, and anion vacancies' 0.6 eV; formation energies were 0.5 eV off for Schottky and Frenkel pairs, nearly all in halides, and a like calculation of neutral oxygen vacancies was 0.8 eV off."}}, "run_times": {"this_property": ["Our DFT code, r²SCAN single point (30 atoms, 24 k-points): 26 s on 4 vCPUs (Intel Xeon Platinum 8259CL).", "Our DFT code, HSE06 single point with band energies (30 atoms, 18 k-points, bands at 1 k-point): 1.8 min on 16 vCPUs (AMD EPYC).", "Our DFT code, r²SCAN single point with band energies (30 atoms, 48 k-points, bands at 4 k-points): 10 s on 16 vCPUs (AMD EPYC).", "Our DFT code, r²SCAN DFPT Γ-point phonons, permittivity and Born charges with their ground state (30 atoms, 24 k-points, further k-points of its own for the field's response): 53 s on 16 vCPUs (AMD EPYC).", "pydefect, finite-size charge corrections, 14 runs: 2 to 6 s each on 4 vCPUs (AMD EPYC), summing to 45 s.", "Its runs, timed or not, include those on the perfect crystal, and any on an element, but not those behind its hull of competing phases."]}}